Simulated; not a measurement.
{"formula": "CaTi2O5", "space_group": "Pbam", "property": "point defect", "of": {"defect": "interstitial Ti"}, "method": {"name": "DD-RSH-CAM supercell at one k-point, with the atoms held where r²SCAN left them after a search in PBEsol, and corrected for its size", "program": "Our DFT code for the hybrid's energies, with VASP 6.6.1 for the search and the defect's orbitals, our DFT code for the band gap and the permittivities, and pydefect 0.10.1 for the correction", "known_error": "This sort of defect wasn't checked systematically, but donors' levels deeper than 0.1 eV were 0.4 eV from measured ones on average, and anion vacancies' 0.2 eV. Those checks against measurement, and any on this hybrid's levels in the notes, took its energies from VASP, and weren't repeated with our DFT code's, which are used here."}, "notes": ["Charges from +4 to +2 were calculated, in a supercell of 64 atoms whose images lie 9.6 Å apart. There, at one mean-value k-point, away from Γ, VASP relaxed eight defect structures with PBEsol, and then, with r²SCAN, the best at each charge that the defect held. A relaxation stops, often at its first step in the second functional, once it is predicted to gain under 4 meV more in the first or 8 meV in the second, and that gain is counted. One that runs out of steps may have up to 50 meV left. The size correction (after Kumagai and Oba) uses a static permittivity of 15 to 44 by axis.", "Where Ti has a partly filled d or f shell, its levels are less sure, since its structures and spins come from semilocal functionals, and a hybrid too can misplace such a shell.", "Each charge's spin was chosen at a k-point that splits degenerate levels, and in PBEsol unless another came close there, so a higher one may be the true one. Only its likeliest places were calculated, so a lower one may have been missed. Only the nearest neighbours are listed, so longer bonds may be left out.", "The remaining notes are on the crystal's structure and ground state.", "In a wide-gap oxide of Ti, V, Nb, Ta, Mo or W, the gap in r²SCAN is typically 0 to 15% below the measured edge of absorption, by our tests."], "caution": "Some of these results are doubtful; see the notes after them.", "structure": {"cell": {"a": 7.559, "b": 8.531, "c": 5.854}, "sites": [["Ca", "4g", 0.1362, 0.3353, 0], ["Ti", "4e", 0, 0, 0.2407], ["Ti", "4h", 0.1152, 0.6424, 0.5], ["O", "4f", 0, 0.5, 0.2871], ["O", "4g", 0.1566, 0.0564, 0], ["O", "4h", 0.1585, 0.0742, 0.5], ["O", "8i", 0.1046, 0.7946, 0.2606]], "relaxed_in": "r²SCAN", "starting_structure": "a guess, made by putting other elements into another crystal's structure, and relaxing or resizing it with learned potentials"}, "values": {"host_band_gap_eV": 5.52, "stable_charges": null, "transition_levels": [{"charges": "+4/+3", "above_valence_band_eV": 3.45, "below_conduction_band_eV": 2.08}, {"charges": "+3/+2", "above_valence_band_eV": 4.38, "below_conduction_band_eV": 1.14}, {"charges": "+2/+1", "above_valence_band_eV": null, "below_conduction_band_eV": null}, {"charges": "+1/0", "above_valence_band_eV": null, "below_conduction_band_eV": null}]}, "ground_state": {"method": "r²SCAN", "program": "our DFT code", "energy_above_hull_meV_per_atom": 0, "magnetic_order": "none"}, "notes_on_the_results": {"notes": ["VASP then ran DD-RSH-CAM on three of the defect's structures and on the perfect cell, with the atoms held. Those are the states that were stable in r²SCAN or might become so, with any other spin that lay lowest in PBEsol but that neither of the two could hold, and the hybrid hasn't tested any other charge. The valence-band top is the perfect cell's highest level, moved by r²SCAN's step from its k-point to the true top, and the gap of 5.5 eV is DD-RSH-CAM's by our DFT code. DD-RSH-CAM's share of exact exchange falls from 100% at short range to 21% at long range, which is the inverse of the crystal's electronic permittivity, and is half way between at 0.3 Å. Where a band edge is made of d levels whose shell isn't full, DD-RSH-CAM's gap can be far too wide: by 1 to 3 eV in the monoxides from MnO to NiO (Liu et al., 2020, J. Phys.: Condens. Matter 32, 015502). In our tests it is 0.7 eV too wide in TiO₂, whose shell is empty, and in LiCoO₂, whose cobalt has no moment, it is 6.5 eV where HSE06 gives 4.2. Our DFT code then ran each of VASP's DD-RSH-CAM supercells again, with its own PAW files, starting from VASP's spins, and sought no other spin. The hybrid's energies and forces, the potentials for its size corrections and the perfect cell's levels are all our DFT code's. VASP's runs give only the shapes and heights of the defect's orbitals, which decide whether a state counts, and the atoms' shares of the spin.", "As the Fermi level rises through the gap, the defect's charge seems to go from +4 to +3, then +2, then +1, then 0. (+4/+3) lies 3.45 eV above the valence-band top and 2.08 eV below the conduction-band bottom. (+3/+2) lies 4.38 eV above the valence-band top and 1.14 eV below the conduction-band bottom. (+2/+1) isn't settled: at a charge of +1, its electron might trap itself in so polar a crystal, and no distortion that would trap it was calculated. (+1/0) isn't settled: at a charge of +1, its electron might trap itself in so polar a crystal, and no distortion that would trap it was calculated. It isn't known whether the defect can turn negative.", "Counting from the valence-band top, the study from r²SCAN's energies, in HSE06's gap of 4.3 eV, has (+4/+3) at 2.82 eV; (+3/+2) at 3.22 eV; (+2/+1) not settled; (+1/0) not settled. That puts (+4/+3) 1.48 eV and (+3/+2) 1.07 eV below HSE06's conduction-band bottom. Not all of that study's levels are settled. That study's figures are by VASP.", "At a charge of +4, it has 5 O at 1.79 to 1.96 Å. At a charge of +3, with one unpaired electron and 77% of the atoms' spin on one Ti, it has 6 O at 1.93 to 2.26 Å. At a charge of +2, it has 6 O at 1.96 to 2.26 Å.", "At a charge of +4, DD-RSH-CAM leaves a force of 1.6 eV/Å, net of any in the perfect cell, on an atom, so that state might gain up to some tenths of an eV by relaxing."]}, "run_times": {"this_property": ["Our DFT code, r²SCAN DFPT permittivity and Born charges with their ground state (32 atoms, 24 k-points, further k-points of its own for the field's response): 24 s on 16 vCPUs (AMD EPYC).", "Our DFT code, RPA@r²SCAN dielectric matrix at one q-point with its ground state (32 atoms, 2 k-points, 1,575 empty bands, 150 eV screening cutoff): 50 s on 16 vCPUs (AMD EPYC).", "Our DFT code, DD-RSH-CAM single point (32 atoms, 16 k-points): 2.2 min on 16 vCPUs (AMD EPYC).", "Our DFT code, DD-RSH-CAM's screened stand-in single point with band energies (32 atoms, 16 k-points, bands at 4 k-points): 3.5 min on 16 vCPUs (AMD EPYC).", "Our DFT code, r²SCAN single point (32 atoms, 24 k-points): 18 s on 4 vCPUs (AMD EPYC).", "Our DFT code, HSE06 single point with band energies (32 atoms, 16 k-points, bands at 4 k-points): 3.1 min on 16 vCPUs (AMD EPYC).", "Our DFT code, r²SCAN single point with band energies (32 atoms, 54 k-points, bands at 4 k-points): 24 s on 4 vCPUs (AMD EPYC).", "Our DFT code, r²SCAN DFPT Γ-point phonons, permittivity and Born charges with their ground state (32 atoms, 24 k-points, further k-points of its own for the field's response): 92 s on 16 vCPUs (AMD EPYC).", "pydefect, finite-size charge corrections, 17 runs: 2 to 4 s each on 4 vCPUs, summing to 42 s.", "Our DFT code, DD-RSH-CAM single point of a supercell, 4 runs (1 k-point): from 94 s (64 atoms) to 4.6 min (65 atoms) on 4 vCPUs (Intel Xeon), summing to 14 min.", "Its runs, timed or not, include those on the perfect crystal, and the semilocal search for the defect's structures."]}}